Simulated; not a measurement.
{"formula": "CaTa2N4", "space_group": "Cmcm", "property": "electric field gradients and quadrupole couplings", "method": {"name": "r²SCAN", "program": "dft", "known_error": "In our tests on 74 crystals, 83 quadrupole couplings of various elements lay typically 10% from the measured ones, and within 25% four times in five, though small ones can be far off."}, "notes": ["The gradients are for atoms at rest. Vzz is the tensor's principal value of largest size. A coupling is the size of eQVzz/h, for the isotope's tabulated quadrupole moment Q (Stone, IAEA, INDC(NDS)-0833, 2021). A site's number counts its element's sites in the structure's order.", "Spin–orbit coupling is left out, which can move the gradients at and beside Ta. In our tests it moved some heavy elements' by next to nothing, and Bi's in Bi₂Se₃ by over half."], "caution": "Some of these results are doubtful; see the notes after them.", "structure": {"cell": {"a": 3.086, "b": 10.281, "c": 10.485}, "sites": [["Ca", "4c", 0, 0.1107, 0.25], ["Ta", "8f", 0, 0.366, 0.0762], ["N", "4a", 0, 0, 0], ["N", "4c", 0, 0.4381, 0.25], ["N", "8f", 0, 0.258, 0.6088]], "relaxed_in": "r²SCAN", "starting_structure": "a calculated one from the Open Quantum Materials Database"}, "values": {"sites": {"Ca": {"Vzz_1e21_V_per_m2": 2.84, "asymmetry": 0.53, "isotope": "43Ca", "quadrupole_coupling_size_MHz": 2.8, "highest_NQR_line_MHz": 0.582}, "Ta": {"Vzz_1e21_V_per_m2": 11.4, "asymmetry": 0.27, "isotope": "181Ta", "quadrupole_coupling_size_MHz": 874, "highest_NQR_line_MHz": 186}, "N1": {"Vzz_1e21_V_per_m2": 2.05, "asymmetry": 0.87, "Vzz_axis": "along a", "isotope": "14N", "quadrupole_coupling_size_MHz": 1.01, "highest_NQR_line_MHz": 0.98}, "N2": {"Vzz_1e21_V_per_m2": -1.97, "asymmetry": 0.6, "Vzz_axis": "along c", "isotope": "14N", "quadrupole_coupling_size_MHz": 0.972, "highest_NQR_line_MHz": 0.875}, "N3": {"Vzz_1e21_V_per_m2": 1.44, "asymmetry": 0.07, "Vzz_axis": "at 52° to its shortest bond (to Ta)", "isotope": "14N", "quadrupole_coupling_size_MHz": 0.71, "highest_NQR_line_MHz": 0.545}}}, "ground_state": {"method": "r²SCAN", "program": "dft", "energy_above_hull_meV_per_atom": 0, "magnetic_order": "none"}, "notes_on_the_results": {"notes": ["By Löwdin's projections, N1's p orbital along the axis of Vzz holds 1.38 electrons, and the two across it 1.46 each on average; N2's p orbital along the axis of Vzz holds 1.44 electrons, and the two across it 1.38 each on average; N3's p orbital along the axis of Vzz holds 1.37 electrons, and the two across it 1.43 each on average. These counts move charge from anions to cations, so they compare only between sites with like neighbours, and to about 0.03 electron. In our tests an imbalance of under 0.2 electron followed the gradient poorly.", "Where the asymmetry is near 1, Vzz's sign and axis say little.", "The remaining notes are on the crystal's structure and ground state.", "At its size, the gap in r²SCAN is typically 20 to 40% too narrow, by our tests, and can be under half the real one."]}, "run_times": {"this_property": ["r²SCAN single point with electric field gradients (14 atoms, 240 k-points): 13 s on 4 vCPUs (AMD EPYC).", "r²SCAN single point (14 atoms, 240 k-points): 17 s on 4 vCPUs (AMD EPYC).", "Together these used 2.0 vCPU-minutes."]}}